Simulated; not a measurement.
{"formula": "Sr2PdSb2", "space_group": "C2/m", "property": "plasma frequency and Fermi velocity", "method": {"name": "r²SCAN+rVV10", "program": "The DFT code and BoltzTraP2 26.3.1", "known_error": "In our tests on 28 metals, its plasma frequencies missed the measured ones by 13% in the median and were mostly too high, most of all in the magnets Fe and FeSn, at 1.7 and 2.6 times the measured."}, "notes": ["BoltzTraP2 interpolated the bands from 1667 irreducible k-points. The sums over the Fermi surface are at 300 K, without spin–orbit coupling. The plasma frequency is Drude's, unscreened. All electrons are taken to have one mean free path λ, which isn't calculated. Correlations that make electrons heavier are left out."], "values": {"plasma_frequency_eV": 1.85, "rms_fermi_velocity_1e5_m_per_s": 3.3, "resistivity_times_mean_free_path_1e-16_ohm_m2": 61.7, "lowest_plasma_frequency_eV": 1.38, "highest_plasma_frequency_eV": 2.16, "resistivity_times_mean_free_path_along_best_axis_1e-16_ohm_m2": 40.4, "resistivity_times_mean_free_path_along_worst_axis_1e-16_ohm_m2": 109}, "structure": {"cell": {"a": 11.715, "b": 4.706, "c": 11.923, "beta": 117.06}, "sites": [["Sr", "4i", 0.0898, 0, 0.3993], ["Sr", "4i", 0.3003, 0, 0.8595], ["Pd", "4i", 0.4329, 0, 0.1868], ["Sb", "4i", 0.0388, 0, 0.9027], ["Sb", "4i", 0.3692, 0, 0.379]], "relaxed_in": "r²SCAN+rVV10", "starting_structure": "a calculated one from the Alexandria database"}, "ground_state": {"method": "r²SCAN+rVV10", "program": "dft", "energy_above_hull_meV_per_atom": 37, "magnetic_order": "none"}, "notes_on_the_results": {"notes": ["The plasma frequency is 2.16 eV along b, 1.91 at 10° from [101] and 1.38 at 11° from [10−1], with a root mean square of 1.85. On their own k-mesh, these sums have 0.35 states per eV and atom at the Fermi level.", "The resistivity times λ is 40.4 × 10⁻¹⁶ Ω m² along [101], 67.9 along b and 109 along [10−1], with a harmonic mean of 61.7."]}, "run_times": {"this_property": ["r²SCAN+rVV10 single point with band energies, 7 runs (10 atoms, 196 k-points): from 12 s (bands at 82 k-points) to 58 s (bands at 1,667 k-points) on 16 vCPUs (AMD EPYC), summing to 3.3 min.", "BoltzTraP2, band interpolation and Boltzmann transport, 4 runs (10 atoms, 4 bands): from 4 s (82 irreducible k-points) to 12 s (1,667 irreducible k-points) on 4 vCPUs, summing to 24 s.", "Together these used 55 vCPU-minutes."]}}